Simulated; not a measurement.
{"formula": "AlSb", "space_group": "F-43m", "property": "a dopant's or impurity's charge states, levels and formation energy", "of": {"defect": "O on Sb's site"}, "series": ["Guests on Sb's site in AlSb (F-43m)", "O on Sb's site in different crystals"], "results": {"r²SCAN+rVV10": {"method": {"name": "r²SCAN+rVV10 supercell at one k-point, searched from several starting structures in PBEsol, corrected for its size, and set against HSE06's band edges, with the energies of the states that are stable or nearly so from a larger supercell of 128 atoms at four k-points", "program": "VASP 6.6.1 for the supercells and the alignment of the band edges, and our DFT code for the host's permittivities, gap in HSE06 and competing phases, with our own scripts for the search, the relaxations and the size correction", "known_error": "As it's run here, 16 levels of single donors were 0.12 eV from measured ones on average, or 39% of their mean depth. It gave no value for 4 more, which may be the harder ones. The tests of the method as it's run here weren't blind: the calculation, and our rules for which values count, were refined after results on those cases had been seen, though nothing was fitted to them. With earlier builds and no larger supercell, a blind test missed our pass mark on 20 donors, whose depths were 0.15 eV from measured ones on average (75% of the mean depth). Formation energies were checked only for 8 interstitial 3d metals in Si, and were 0.43 eV (16%) from measured ones on average, and mostly too low.", "formation_energies": "They are VASP's, all raised by 0.20 eV, which is our DFT code's difference from it on single points at a charge of −1, each with its own elements. That is because VASP's PAW files here are lighter."}, "values": {"host_band_gap_in_HSE06_eV": 1.76, "stable_charges": [1, 0, -1], "transition_levels": [{"charges": "+1/0", "above_valence_band_eV": 0.63, "below_conduction_band_eV": 1.12}, {"charges": "0/-1", "above_valence_band_eV": 0.69, "below_conduction_band_eV": 1.07}], "formation_energy_with_fermi_level_at_valence_band_top_eV": {"+1": 3.15, "0": 3.78, "-1": 4.47, "-2": 6.31, "-3": 8.47}, "formation_energy_with_fermi_level_in_mid_gap_eV": 3.59, "growth_for_these_energies": {"favours_the_defect": "most", "chemical_potentials_from_elements_at_0_K_eV": {"O": -5.61, "Sb": -0.48}, "in_equilibrium_with": ["elemental Al", "solid Al₂O₃ from the Materials Project"]}, "unpaired_electrons": {"+1": 0, "0": 1, "-1": 0}, "capture_of_a_carrier": {"check_of_the_relaxation_energy": {"method": "r²SCAN+rVV10 in VASP, on its own structures, corrected for each cell's size", "in_the_first_supercell_at_one_k_point_eV": 0.44, "in_128_atoms_with_four_k_points_eV": 0.6}, "doubt": "In r²SCAN+rVV10 a larger supercell with four k-points makes the relaxation energy 36% higher. Neither cell's value is known to be right. This capture's own is the first cell's, so it and the distance, Huang–Rhys factor, barrier and emission that go with it can't be trusted. The zero-phonon line doesn't depend on it.", "charge_before": 0, "captures": "electron", "zero_phonon_line_eV": 1.07, "relaxation_energy_eV": 0.44, "mean_phonon_energy_meV": 19, "huang_rhys_factor": null, "classical_barrier_to_nonradiative_capture_eV": null, "emission_peak_if_radiative_eV": null, "emission_width_at_300_K_eV": null}}, "bader_charges": {"method": "Bader's partition of r²SCAN+rVV10's density in our DFT code, on VASP's structures and spins, in units of e. They are usually much smaller than formal charges.", "by_the_cell's_charge": {"+1": {"guest": -1.72, "atom_that_it_replaces": -1.84, "nearest_neighbours": [{"element": "Al", "count": 2, "mean_charge": 2.1, "in_the_perfect_crystal": 1.84}]}, "0": {"guest": -1.84, "atom_that_it_replaces": -1.84, "nearest_neighbours": [{"element": "Al", "count": 3, "mean_charge": 1.89, "in_the_perfect_crystal": 1.84}]}, "−1": {"guest": -1.83, "atom_that_it_replaces": -1.84, "nearest_neighbours": [{"element": "Al", "count": 3, "mean_charge": 1.75, "in_the_perfect_crystal": 1.84}]}}}, "second_code": {"method": "Our DFT code repeated the stable states in r²SCAN+rVV10 as single points on VASP's structures and spins, with its own PAW files and its own energies of the elements. It then searched each for a lower electronic state, with the spin free and the atoms held. The structures, the band edges, any change in a larger supercell and any hydrogen-like estimate are taken from the first calculation, so those aren't checked.", "levels_above_valence_band": {"(+1/0)": {"VASP_eV": 0.63, "dft_eV": 0.7, "difference_as_percent_of_the_gap": 3.6}, "(0/−1)": {"VASP_eV": 0.69, "dft_eV": 0.72, "difference_as_percent_of_the_gap": 1.7}}, "formation_energy_from_the_elements_in_mid_gap": {"dft_eV": -1.54, "difference_as_percent": 11.6}, "search_by_charge": {"+1": "It found no state more than 0.05 eV lower.", "0": "It found no state more than 0.05 eV lower.", "−1": "It found no state more than 0.05 eV lower."}}, "g0w0": {"method": "Our DFT code ran G₀W₀ from r²SCAN, without spin–orbit coupling, on the host's own cell, with a k-mesh of 4×4×4, and on the defect's closed shells, with the supercell's 54 sites and one k-point. A closed shell's quasiparticle gives the level with the atoms held, and our own code corrects that for the cell's size, taking its charge as a point. VASP's energy of the relaxation that follows is added where an electron leaves, and subtracted where one arrives. A level that takes several electrons at once is the mean of its steps. These levels weren't converged in the cell's size or checked against measurements, and a d or f level can depend strongly on the functional from which G₀W₀ starts.", "host's_gap_eV": 1.95, "levels": {"(+1/0)": {"r²SCAN+rVV10's_level_as_percent_of_HSE06's_gap": 36, "G₀W₀'s_level_above_its_valence_band_eV": 0.83, "as_percent_of_its_gap": 43, "steps": [{"from_charge": 1, "to_charge": 0, "G₀W₀'s_level_with_the_atoms_held_eV": 1.33, "r²SCAN+rVV10's_relaxation_energy_eV": 0.39, "change_in_a_larger_supercell_eV": -0.11}]}}}}, "HSE06": {"method": {"name": "HSE06 supercell at one k-point, with the atoms relaxed from where r²SCAN+rVV10 left them after a search in PBEsol, and corrected for its size, with r²SCAN+rVV10's changes of energy in a larger supercell of 128 atoms at four k-points", "program": "Our DFT code, after the semilocal runs in VASP 6.6.1, with our own scripts for the search, the relaxations and the size correction", "known_error": "As it's run here, 19 levels of single donors were 0.10 eV from measured ones on average, or 32% of their mean depth. It gave no value for 1 more, which may be the harder ones. The tests of the method as it's run here weren't blind: the calculation, and our rules for which values count, were refined after results on those cases had been seen, though nothing was fitted to them. With an earlier build of VASP, no larger supercell and the atoms held, a blind test missed our pass mark on 20 donors, whose depths were 0.13 eV from measured ones on average (59% of the mean depth)."}, "values": {"host_band_gap_eV": 1.76, "stable_charges": [1, -1], "further_charges_may_be_stable": true, "transition_levels": [{"charges": "+1/-1", "above_valence_band_eV": 0.72, "below_conduction_band_eV": 1.03}]}}, "DD-RSH-CAM": {"method": {"name": "DD-RSH-CAM supercell at one k-point, with the atoms relaxed from where r²SCAN+rVV10 left them after a search in PBEsol, and corrected for its size, with r²SCAN+rVV10's changes of energy in a larger supercell of 128 atoms at four k-points", "program": "Our DFT code, after the semilocal runs in VASP 6.6.1, with our own scripts for the search, the relaxations and the size correction", "known_error": "As it's run here, 20 levels of single donors were 0.15 eV from measured ones on average, or 50% of their mean depth, and mostly too deep. The tests of the method as it's run here weren't blind: the calculation, and our rules for which values count, were refined after results on those cases had been seen, though nothing was fitted to them. With an earlier build of VASP, no larger supercell and the atoms held, a blind test missed our pass mark on 17 donors, whose depths were 0.19 eV from measured ones on average (79% of the mean depth)."}, "values": {"host_band_gap_eV": 1.79, "stable_charges": [1, -1, -2], "further_charges_may_be_stable": true, "transition_levels": [{"charges": "+1/-1", "above_valence_band_eV": 0.7, "below_conduction_band_eV": 1.09}, {"charges": "-1/-2", "above_valence_band_eV": 1.79, "below_conduction_band_eV": 0.0}]}}}, "formation_energy_from_the_elements_in_mid_gap": {"about": "The guest comes from its element at 0 K, and any atom that it replaces returns to its own, so no compound limits their chemical potentials. The Fermi level is in the middle of HSE06's gap, and each method has its own lowest charge there. The elements have r²SCAN's structures and magnetic orders in each method, but for weak moments and moves worth under 0.05 eV, and any change that r²SCAN found in a larger supercell is added in each. Unless it's noted otherwise, the r²SCAN and rev-vdW-DF2 values are VASP's, shifted by our DFT code's difference from it on single points in r²SCAN. The HSE06 value comes from the same code and supercells as its levels, with no dispersion forces. The rev-vdW-DF2 value comes from single points in VASP on r²SCAN's structures and spins, at each charge within 0.5 eV of the lowest in r²SCAN. HSE06's and rev-vdW-DF2's formation energies haven't been checked against measurements. The shift of VASP's values is 0.20 eV upwards.", "r²SCAN+rVV10": {"program": "VASP, shifted towards our DFT code", "charge": -1, "energy_eV": -1.54}, "HSE06": {"program": "our DFT code", "charge": -1, "energy_eV": -1.21, "by_charge_with_fermi_level_at_valence_band_top_eV": {"+1": -1.78, "−1": -0.33}}, "rev-vdW-DF2": {"program": "VASP, shifted towards our DFT code", "charge": -1, "energy_eV": -2.19}, "agreement": {"on_the_sign": "they agree", "spread_eV": 0.98, "spread_as_percent_of_the_mean_size": 60}}, "explaining_quantities": {"about": "These are for the first supercell, and the charges that came out stable, except those whose energy is only an estimate. Each functional relaxes from the last one's structure, and stops once it's predicted to gain under 8 meV more (16 in r²SCAN, after its first step), so distances may be a few hundredths of an Å off its own minimum, or still the last one's. One k-point can split bonds that should be equal, by as much as 6% for a soft centre in a narrow gap, and so a splitting of that size doesn't show a real distortion. A guest's move off its site may be false too. Orbitals are Kohn–Sham ones at the supercell's one k-point, which misses the band edges, and count from that functional's own valence-band top with no correction for the cell's charge, so they aren't transition levels. The nearest atoms needn't all be bonded.", "host_band_edges_on_r²SCAN+rVV10's_structure_with_the_mean_potentials_aligned": {"r²SCAN+rVV10": {"valence_band_top_eV": 0.0, "conduction_band_bottom_eV": 1.42}, "HSE06": {"valence_band_top_eV": -0.26, "conduction_band_bottom_eV": 1.49}}, "host_static_permittivity_in_r²SCAN_principal_values": [11.5, 11.5, 11.5], "r²SCAN+rVV10": {"moments_and_shares": "within VASP's atomic spheres", "nearest_atoms_of_the_replaced_atom_Å": {"Al": [2.67, 2.67, 2.67, 2.67]}, "by_charge": {"+1": {"no_atom_moved_in_this_functional": true, "nearest_atoms_Å": {"Al": [1.75, 1.75], "Sb": [3.69, 3.7]}, "guest_off_its_site_Å": 0.92, "largest_move_of_a_host_atom_Å": 0.56, "the_cell's_moment_μB": 0, "highest_filled_orbital": {"eV": -0.15, "percent_on_the_guest": 1}, "lowest_empty_orbital": {"eV": 1.01, "percent_on_the_guest": 8}}, "0": {"nearest_atoms_Å": {"Al": [1.92, 1.92, 1.94, 3.55]}, "guest_off_its_site_Å": 0.68, "largest_move_of_a_host_atom_Å": 0.62, "the_cell's_moment_μB": 1, "moment_on_the_guest_μB": 0.04, "highest_filled_orbital": {"eV": 0.26, "percent_on_the_guest": 9}, "lowest_empty_orbital": {"eV": 0.83, "percent_on_the_guest": 11}}, "-1": {"nearest_atoms_Å": {"Al": [1.88, 1.88, 1.97, 3.3]}, "guest_off_its_site_Å": 0.87, "largest_move_of_a_host_atom_Å": 1.17, "the_cell's_moment_μB": 0, "highest_filled_orbital": {"eV": -0.05, "percent_on_the_guest": 1}, "lowest_empty_orbital": {"eV": 1.42, "percent_on_the_guest": 8}}}}, "HSE06": {"moments_and_shares": "Hirshfeld's and Voronoi's, in our DFT code", "nearest_atoms_of_the_replaced_atom_Å": {"Al": [2.67, 2.67, 2.67, 2.67]}, "by_charge": {"+1": {"nearest_atoms_Å": {"Al": [1.75, 1.75], "Sb": [3.69, 3.7]}, "guest_off_its_site_Å": 0.94, "largest_move_of_a_host_atom_Å": 0.58, "the_cell's_moment_μB": 0, "highest_filled_orbital": {"eV": -0.2, "percent_on_the_guest": 0}, "lowest_empty_orbital": {"eV": 1.43, "percent_on_the_guest": 6}}, "-1": {"nearest_atoms_Å": {"Al": [1.88, 1.88, 1.97, 3.31]}, "guest_off_its_site_Å": 0.87, "largest_move_of_a_host_atom_Å": 1.18, "the_cell's_moment_μB": 0, "highest_filled_orbital": {"eV": -0.09, "percent_on_the_guest": 1}, "lowest_empty_orbital": {"eV": 1.75, "percent_on_the_guest": 5}}}}, "DD-RSH-CAM": {"moments_and_shares": "Hirshfeld's and Voronoi's, in our DFT code", "nearest_atoms_of_the_replaced_atom_Å": {"Al": [2.67, 2.67, 2.67, 2.67]}, "by_charge": {"+1": {"nearest_atoms_Å": {"Al": [1.73, 1.73], "Sb": [3.69, 3.69]}, "guest_off_its_site_Å": 0.93, "largest_move_of_a_host_atom_Å": 0.58, "the_cell's_moment_μB": 0, "highest_filled_orbital": {"eV": -0.2, "percent_on_the_guest": 0}, "lowest_empty_orbital": {"eV": 1.45, "percent_on_the_guest": 6}}, "-1": {"nearest_atoms_Å": {"Al": [1.87, 1.87, 1.96, 3.31]}, "guest_off_its_site_Å": 0.87, "largest_move_of_a_host_atom_Å": 1.18, "the_cell's_moment_μB": 0, "highest_filled_orbital": {"eV": -0.08, "percent_on_the_guest": 1}, "lowest_empty_orbital": {"eV": 1.79, "percent_on_the_guest": 4}}, "-2": {"nearest_atoms_Å": {"Al": [1.84, 1.84, 1.94, 3.32]}, "guest_off_its_site_Å": 0.93, "largest_move_of_a_host_atom_Å": 1.37, "the_cell's_moment_μB": 1, "moment_on_the_guest_μB": 0.04, "highest_filled_orbital": {"eV": 0.82, "percent_on_the_guest": 4}, "lowest_empty_orbital": {"eV": 1.41, "percent_on_the_guest": 4}}}}}, "structure": {"host": {"relaxed_in": "r²SCAN+rVV10", "relaxed_by": "our DFT code", "cell": {"a": 6.158}, "sites": [["Al", "4a", 0, 0, 0], ["Sb", "4c", 0.25, 0.25, 0.25]], "starting_structure": "a measured one from the Crystallography Open Database"}, "defect_in_r²SCAN+rVV10": {"supercell_vectors_Å": [[9.237, 0.0, -9.237], [0.0, 9.237, -9.237], [9.237, 9.237, 0.0]], "the_16_nearest_atoms_from_the_guest_by_charge_Å": {"+1": [["Al", 1.17, 1.14, -0.62], ["Al", -1.15, -1.17, -0.61], ["Sb", -2.99, 0.05, -2.16], ["Sb", 0.07, -3.0, -2.16], ["Sb", 0.0, 3.02, -2.15], ["Sb", 3.05, -0.03, -2.15], ["Al", -1.81, 1.87, 2.8], ["Al", 1.9, -1.85, 2.8], ["Sb", -2.88, -2.9, 0.81], ["Sb", 2.92, 2.91, 0.77], ["Al", -1.55, 1.6, -3.78], ["Al", 1.62, -1.58, -3.78], ["Sb", -3.08, 3.1, 0.86], ["Sb", 3.13, -3.12, 0.86], ["Al", -4.61, 1.51, -0.65], ["Al", -1.49, 4.64, -0.65]], "0": [["Al", -1.43, -0.9, -0.91], ["Al", 0.91, -0.9, 1.44], ["Al", 0.9, 1.47, -0.89], ["Al", -2.02, 2.1, 2.04], ["Sb", -0.3, -2.61, -2.65], ["Sb", 2.66, -2.61, 0.32], ["Sb", 2.66, 0.38, -2.64], ["Sb", -3.3, -2.54, 0.37], ["Sb", -0.36, -2.54, 3.31], ["Sb", -3.3, 0.39, -2.57], ["Sb", 2.59, 0.38, 3.31], ["Sb", -0.33, 3.37, -2.57], ["Sb", 2.58, 3.36, 0.34], ["Al", 1.22, -4.26, -1.2], ["Al", 1.22, -1.16, -4.28], ["Al", 4.3, -1.16, -1.21]], "-1": [["Al", -1.39, -0.79, -0.99], ["Al", 0.99, -0.79, 1.39], ["Al", 0.48, 1.84, -0.48], ["Al", -1.54, 2.47, 1.55], ["Sb", -0.21, -2.37, -2.78], ["Sb", 2.78, -2.37, 0.22], ["Sb", 2.57, 0.85, -2.57], ["Sb", -3.27, -2.3, 0.3], ["Sb", -0.3, -2.3, 3.27], ["Sb", -3.18, 0.67, -2.62], ["Sb", 2.63, 0.66, 3.19], ["Al", 1.3, -3.99, -1.3], ["Al", 1.32, -0.76, -4.28], ["Al", 4.28, -0.76, -1.31], ["Sb", 2.6, 3.74, 0.25], ["Sb", -0.25, 3.75, -2.6]]}}}, "notes": {"on all the methods": ["Charges from +1 to −5 were calculated, in a supercell of 54 atoms whose images lie 13.1 Å apart. There, at one mean-value k-point, away from Γ, VASP relaxed 93 defect structures with PBEsol, and then, with r²SCAN+rVV10, the best at each charge that the defect held. A relaxation stops, often at its first step in the second functional, once it is predicted to gain under 4 meV more in the first or 8 meV in the second (16 after its first step), and that gain is counted. One that runs out of steps may have up to 50 meV left. The size correction (after Kumagai and Oba) uses a static permittivity of 11.5. Of the structures in PBEsol, 60 began from random distortions, at charges of +1, 0, −1, −2 and −3. Where PBEsol left other forms near the best there, the lowest few were relaxed in r²SCAN+rVV10 too. Last, five in PBEsol began from the best structure of a nearby charge. That stage, with its finds carried to nearby charges, lowered the first supercell's own state by 0.06 eV at +1. Since the first supercell's size can decide between close structures, two more of them, at charges of 0 and −1, were relaxed in r²SCAN+rVV10 in a larger one too. No clearly lower state came of that. Its best at −4 and −5 was so far from stable in PBEsol that it was taken no further.", "Only the nearest neighbours are listed, so longer bonds may be left out.", "Every value leaves out spin–orbit coupling, which in r²SCAN+rVV10 narrows the host's gap by 0.21 eV (14%).", "The host was relaxed with its symmetry kept. On a coarser k-mesh that both codes took, VASP's gap with the supercell's PAW files differs from our DFT code's in HSE06 by +0.052 eV (+3.0%), and in DD-RSH-CAM by +0.204 eV (+11.4%). The conduction-band bottom is set by our DFT code's gap, so depths below it from VASP's cells would change by as much against VASP's own.", "DD-RSH-CAM's share of exact exchange comes from the electronic permittivity in r²SCAN, and wasn't made self-consistent. Fitted to the screening in the random-phase approximation on r²SCAN's bands, its inverse range is 1.14 Å⁻¹.", "The search can still miss a lower structure. In 91 settled defects of a random sample, twelve further random starting structures at each charge that they held lowered the least energy at some Fermi level by over 0.1 eV in 11, in r²SCAN's first supercell. The median of those falls was 0.4 eV (17% of the gap), and the largest 1.9 eV. Counting unstable charges too, 27 of 424 states fell by over 0.1 eV. This record's values include no such further random structures.", "At a charge of +1, the stage with random starts replaced the search's earlier state, for a gain of under 0.5 eV. That earlier state didn't go on to any larger supercell or hybrid, where it could be the lower. ", "To scale any error here, 0.1 eV is 5.7% of this crystal's gap in HSE06. The tests and other runs of ours that the methods' notes cite mostly used earlier builds of the programs."], "on r²SCAN+rVV10": ["Aligned by the mean electrostatic potential, HSE06's valence-band top lies 0.26 eV below r²SCAN+rVV10's, and its conduction-band bottom 0.07 eV above r²SCAN+rVV10's, whose gap is 1.42 eV with the supercell's settings. Unless it is said below, a deep level stays put while those edges move, so its depth changes by that edge's shift.", "With r²SCAN+rVV10, VASP also relaxed the states that are stable or nearly so in a larger supercell, of 128 atoms whose images lie 17.4 Å apart, and corrected them likewise. That changed their energies by −0.04 eV at +1, −0.14 eV at 0, −0.23 eV at −1, +0.07 eV at −2 and +0.40 eV at −3. In that cell they and the perfect crystal were last relaxed with four k-points in place of one, which by itself changed their energies by up to 0.19 eV. The results include those changes, while the structures and the relaxation that follows a capture are the first cell's. Any other charge takes the change of the nearest one that was repeated. Counting from the valence-band top, the first cell alone gave (+1/0) at 0.74 eV; (0/−1) at 0.77 eV; (−1/−2) at 1.54 eV. A still larger cell might move (+1/0) and the formation energy by up to as much again, either way.", "At a charge of +1, it has 2 Al at 1.75 Å, where Sb had 4 Al at 2.67 Å (of which 2 Al are now 3.82 to 3.85 Å away), and lies 0.9 Å off the site. At a charge of 0, with one unpaired electron and 35% of the atoms' spin on one Al, it has 3 Al at 1.93 Å, where Sb had 4 Al at 2.67 Å (of which 1 Al is now 3.55 Å away), and lies 0.7 Å off the site. At a charge of −1, it has 3 Al at 1.88 to 1.97 Å, where Sb had 4 Al at 2.67 Å (of which 1 Al is now 3.30 Å away), and lies 0.9 Å off the site, and one Al atom has moved 1.2 Å towards the defect's site.", "At a charge of 0 the defect can capture an electron from the conduction-band bottom, which frees 1.07 eV. The atoms then move, by 8.0 amu^½ Å in mass-weighted distance, and give 0.44 eV to phonons. By the forces that set off that motion, the phonons' mean energy is 19 meV. Any error in HSE06's gap passes into these energies. In our tests of an earlier version of this method in GaN, emission peaks were 0.15 to 0.9 eV too low, or 4 to 26% of its gap. In r²SCAN+rVV10 a larger supercell with four k-points makes the relaxation energy 36% higher. Neither cell's value is known to be right. This capture's own is the first cell's, so it and the distance, Huang–Rhys factor, barrier and emission that go with it can't be trusted. The zero-phonon line doesn't depend on it.", "O₂ is taken as no richer than at 1000 K and 1 bar, and all else is at 0 K.", "The size correction reaches 1.6 eV in the first supercell, so the energy at a charge of −3 is less sure. The charge 0 is stable by only 0.03 eV, which is within this method's error, so it may not be stable at all.", "The chemical potentials rest on energies at 0 K in r²SCAN+rVV10, by our DFT code, of the elements, the host and any competing phases, each relaxed within its symmetry and searched for lower magnetic states in small cells. Those phases were picked from lists of known and predicted crystals by earlier calculations and learned potentials' estimates, so one may have been missed. Unmeasured cells that seem to be only the host with a little of the guest weren't counted."], "on HSE06": ["Our DFT code then relaxed the perfect cell and five of the defect's structures in HSE06, on the same lattice but without dispersion forces. The perfect cell's atoms hardly moved. The valence-band top is the perfect cell's highest level, moved by HSE06's step from its k-point to the true top, and the gap of 1.8 eV is HSE06's by our DFT code.", "At each structure's end our DFT code searched for a lower electronic state, with the net spin free. The atoms were held in that search, so it can miss a state that is lower only once they have moved. For the states that count it found none more than 0.03 eV lower.", "With r²SCAN+rVV10, VASP also relaxed the states that are stable or nearly so in a larger supercell, of 128 atoms whose images lie 17.4 Å apart, and corrected them likewise. That changed their energies by −0.04 eV at +1, −0.14 eV at 0, −0.23 eV at −1, +0.07 eV at −2 and +0.40 eV at −3. In that cell they and the perfect crystal were last relaxed with four k-points in place of one, which by itself changed their energies by up to 0.19 eV. HSE06 wasn't run in that cell, and its energies at those charges are given the same changes. A still larger cell might move a level by up to as much again, either way. Any other charge takes the change of the nearest one that was repeated.", "As the Fermi level rises through the gap, the defect's charge goes from +1 to −1. (+1/−1) lies 0.72 eV above the valence-band top and 1.03 eV below the conduction-band bottom. It takes more than one electron at once, but there the charge 0 lies 0.08 eV higher, so near that a negative U isn't shown.", "Counting from the valence-band top, the study from r²SCAN+rVV10's energies, in the same gap, has (+1/0) at 0.63 eV; (0/−1) at 0.69 eV.", "At a charge of +1, it has 2 Al at 1.75 Å, where Sb had 4 Al at 2.67 Å (of which 2 Al are now 3.86 Å away), and lies 0.9 Å off the site. At a charge of −1, it has 3 Al at 1.88 to 1.97 Å, where Sb had 4 Al at 2.67 Å (of which 1 Al is now 3.31 Å away), and lies 0.9 Å off the site, and one Al atom has moved 1.2 Å towards the defect's site.", "The defect's own relaxation in HSE06 gained 0.01 eV at +1, 0.00 eV at 0, 0.01 eV at −1, 0.01 eV at −2 and 0.01 eV at −3.", "The following capture's numbers are only for information, and aren't settled, since one of its two states isn't counted as stable. At a charge of +1 the defect can capture an electron from the conduction-band bottom, which frees 0.95 eV. The atoms then move, by 9.9 amu^½ Å in mass-weighted distance, and give 0.28 eV to phonons, so the emission peaks at 0.67 eV. Any error in HSE06's gap passes into these energies. So this capture's relaxation probably includes a step from one well to another, which one pair of parabolas doesn't describe, and no phonon energy, Huang–Rhys factor, barrier or width is given. This capture is at the level (+1/0), 0.81 eV above the valence-band top and 0.95 eV below the conduction-band bottom. That isn't among the levels above, since the state at a charge of 0 misses being stable by 0.08 eV where it comes nearest. In that state, with one unpaired electron and 33% of the atoms' spin on one Al, it has 3 Al at 1.93 Å, where Sb had 4 Al at 2.67 Å (of which 1 Al is now 3.58 Å away), and lies 0.7 Å off the site."], "on DD-RSH-CAM": ["Our DFT code then relaxed the perfect cell and five of the defect's structures in DD-RSH-CAM, on the same lattice but without dispersion forces. The perfect cell's atoms hardly moved. The valence-band top is the perfect cell's highest level, moved by DD-RSH-CAM's step from its k-point to the true top, and the gap of 1.8 eV is DD-RSH-CAM's by our DFT code. DD-RSH-CAM's share of exact exchange falls from 100% at short range to 10% at long range, which is the inverse of the crystal's electronic permittivity, and is half way between at 0.4 Å.", "At each structure's end our DFT code searched for a lower electronic state, with the net spin free. The atoms were held in that search, so it can miss a state that is lower only once they have moved. For the states that count it found none more than 0.03 eV lower.", "With r²SCAN+rVV10, VASP also relaxed the states that are stable or nearly so in a larger supercell, of 128 atoms whose images lie 17.4 Å apart, and corrected them likewise. That changed their energies by −0.04 eV at +1, −0.14 eV at 0, −0.23 eV at −1, +0.07 eV at −2 and +0.40 eV at −3. In that cell they and the perfect crystal were last relaxed with four k-points in place of one, which by itself changed their energies by up to 0.19 eV. DD-RSH-CAM wasn't run in that cell, and its energies at those charges are given the same changes. A still larger cell might move a level by up to as much again, either way. Any other charge takes the change of the nearest one that was repeated.", "As the Fermi level rises through the gap, the defect's charge goes from +1 to −1, then −2. (+1/−1) lies 0.70 eV above the valence-band top and 1.09 eV below the conduction-band bottom. It takes more than one electron at once, but there the charge 0 lies 0.08 eV higher, so near that a negative U isn't shown. (−1/−2) lies 1.79 eV above the valence-band top and 0.00 eV below the conduction-band bottom.", "Counting from the valence-band top, the study from r²SCAN+rVV10's energies, in HSE06's gap of 1.8 eV, has (+1/0) at 0.63 eV; (0/−1) at 0.69 eV. That puts (+1/0) 1.12 eV and (0/−1) 1.07 eV below HSE06's conduction-band bottom.", "At a charge of +1, it has 2 Al at 1.73 Å, where Sb had 4 Al at 2.67 Å (of which 2 Al are now 3.86 Å away), and lies 0.9 Å off the site. At a charge of −1, it has 3 Al at 1.87 to 1.96 Å, where Sb had 4 Al at 2.67 Å (of which 1 Al is now 3.31 Å away), and lies 0.9 Å off the site, and one Al atom has moved 1.2 Å towards the defect's site. At a charge of −2, with one unpaired electron and 39% of the atoms' spin on four Al, it has 3 Al at 1.84 to 1.94 Å, where Sb had 4 Al at 2.67 Å (of which 1 Al is now 3.32 Å away), and lies 0.9 Å off the site, and one Al atom has moved 1.4 Å towards the defect's site.", "The defect's own relaxation in DD-RSH-CAM gained 0.03 eV at +1, 0.01 eV at 0, 0.02 eV at −1, 0.01 eV at −2 and 0.03 eV at −3.", "The following capture's numbers are only for information, and aren't settled, since one of its two states isn't counted as stable. At a charge of +1 the defect can capture an electron from the conduction-band bottom, which frees 1.01 eV. The atoms then move, by 9.9 amu^½ Å in mass-weighted distance, and give 0.28 eV to phonons, so the emission peaks at 0.73 eV. Any error in DD-RSH-CAM's gap passes into these energies. So this capture's relaxation probably includes a step from one well to another, which one pair of parabolas doesn't describe, and no phonon energy, Huang–Rhys factor, barrier or width is given. This capture is at the level (+1/0), 0.78 eV above the valence-band top and 1.01 eV below the conduction-band bottom. That isn't among the levels above, since the state at a charge of 0 misses being stable by 0.08 eV where it comes nearest. In that state, with one unpaired electron and 31% of the atoms' spin on one Al, it has 3 Al at 1.92 Å, where Sb had 4 Al at 2.67 Å (of which 1 Al is now 3.58 Å away), and lies 0.7 Å off the site.", "That near the conduction-band bottom, and at so high a charge, (−1/−2) may not lie in the gap at all, given the error of the correction for the cell's size."]}, "run_times": ["HSE06 single point, with a search for lower states, in our DFT code, 2 runs (54 atoms): 12 to 14 s each on one H200.", "HSE06 relaxation, with a search for lower states, in our DFT code, 6 runs (54 atoms): 15 to 23 s each on one H200.", "HSE06 band edges of the host in our DFT code (2 atoms): 14 s on 16 vCPUs (Intel Xeon).", "DD-RSH-CAM single point, with a search for lower states, in our DFT code, 2 runs (54 atoms): 18 s each on one H200.", "DD-RSH-CAM relaxation, with a search for lower states, in our DFT code, 6 runs (54 atoms): 13 to 29 s each on one H200.", "DD-RSH-CAM band edges of the host in our DFT code (2 atoms): 27 s on 16 vCPUs (Intel Xeon).", "HSE06 relaxation, with a search for lower states, in our DFT code (54 atoms): 555 s on 8 vCPUs (AMD EPYC).", "HSE06 single point of a reference in our DFT code, 2 runs (2 atoms): 10 to 36 s each on 8 vCPUs (AMD EPYC).", "r²SCAN+rVV10 single point, with a search for lower states, in our DFT code, 4 runs (54 atoms): 49 to 157 s each on 8 vCPUs (AMD EPYC, Intel Xeon).", "r²SCAN+rVV10 single point of a reference in our DFT code, 2 runs (2 atoms): 13 to 19 s each on 8 vCPUs (AMD EPYC, Intel Xeon).", "G₀W₀ of the host in our DFT code (2 atoms): 21 s on 16 vCPUs (Intel Xeon).", "G₀W₀ of a doped supercell in our DFT code (54 atoms): 123 s on 16 vCPUs (Intel Xeon)."]}